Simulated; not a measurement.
{"reaction": "ZrF4(NH2Me) → ZrF4 + MeNH2", "what": "Loss of NH2Me from tetrafluoro(methylamine)zirconium as a neutral molecule, in the gas", "ligands": {"NH2Me": "methylamine"}, "about": "Each species is calculated as one uncharged molecule in vacuum, in its lowest form found, whatever its form in a real solid, liquid or vapour. Molecules are chosen to fill series, and some have never been made.", "series": ["Loss of NH2Me from MF4(NH2Me) as a neutral molecule, in the gas", "Loss of L from ZrF4L as a neutral molecule, in the gas", "Loss of NH2Me from Zr(NH2Me)Z4 as a neutral molecule, in the gas"], "method": {"program": "The DFT code, in Gaussian basis sets, with all electrons and scalar relativity (X2C).", "structures": "Shapes, conformers and spins were searched with the learned potential OrbMol-v2. The lowest few of each spin were then relaxed in PBE0-D3(BJ), which also gave the harmonic vibrations. That used x2c-TZVPPall on C and H, and the energies' basis on other atoms.", "energies": "Single points on those structures, each with a search for lower electronic states, in x2c-TZVPPall (quadruple zeta from K on) with added diffuse functions, and with no counterpoise correction. Open shells are unrestricted, and so is a singlet where that lowers it. Each species has the spin that is lowest in ωB97M-V, which is the main method. ωB97M(2) is a double hybrid.", "CCSD(T)": "On restricted Hartree–Fock orbitals, in x2c-TZVPPall, plus MP2's change on going to x2c-QZVPPall with added diffuse functions. Hf to Hg instead have cc-pwCVTZ-PP and cc-pwCVQZ-PP, with core potentials. The valence is correlated, with any shells just under it, and the rest is frozen. It isn't extrapolated to a complete basis.", "thermal_terms": "An ideal gas at 1 bar, of rigid rotors with PBE0-D3(BJ)'s unscaled harmonic vibrations. The entropy of modes under about 100 cm⁻¹ is damped by Grimme's formula. Only one conformer counts, so entropies and free energies of floppy molecules are rough. All the methods share these terms, and the spin–orbit shift.", "charges_and_bond_orders": "Intrinsic charges and spin populations come from the DFT code's own form of intrinsic atomic orbitals, and bond orders are Wiberg–Mayer indices in similar orbitals.", "spin_orbit_coupling": "Its shift is that of self-consistent two-component PBE0, in a triple-zeta basis with spin–orbit core potentials on heavy atoms. A light degenerate radical has its first-order lowering instead, and a free F, Cl or Br atom has its hydride's shift plus that lowering (an atom's from the DFT code's built-in PBE atom)."}, "check_against_measurements": "This reaction counts as unchecked, as the check had too few cases like it. On 25 measured binding enthalpies of neutral ligands (mostly CO on transition metals, and amines and ethers on group 13), ωB97M-V is off by a mean of 13 kJ/mol (12%), and misses the marks that were set beforehand.", "check_of_the_search": "Of 139 random reactions that were searched again, with 2.5 times the effort and other random starts, 0 of 263 species and 2 of 32 saddles came out over 4 kJ/mol lower. The largest fall in a barrier was 41 kJ/mol (13%). The reaction enthalpies moved by a mean of 0.1 kJ/mol (0.04%). That leaves out 1 whose repeat hadn't ended.", "products_less_reactants": {"enthalpy_at_298_K_kJ_per_mol": {"ωB97M-V": 104.1, "PBE0-D3(BJ)": 99.3, "r²SCAN-D4": 102.1, "ωB97M(2)": 105.4, "CCSD(T)": 108.4}, "agreement": "The 5 values agree on its sign. They span 9 kJ/mol, or 9% of ωB97M-V's.", "its_parts_kJ_per_mol": {"ωB97M-V electronic energy": 112.3, "spin–orbit shift": 0.0, "PBE0-D3(BJ) zero-point energy": -8.8, "heating to 298 K": 0.6}, "PBE0-D3(BJ)_entropy_at_298_K_J_per_mol_K": 142, "ωB97M-V_Gibbs_energy_at_1_bar_kJ_per_mol": {"298 K": 62, "500 K": 31, "700 K": 1}, "D3(BJ)_dispersion's_part_of_PBE0's_value_kJ_per_mol": 10.1}, "the_broken_bond_in_PBE0-D3(BJ)": {"ligand": "NH2Me", "distances_Å": {"Zr–N": 2.437}, "bond_order": 0.3, "relaxed_force_constant_N_per_m": 84, "ligand's_intrinsic_charge_e": 0.17, "ligand's_Bader_charge_e": 0.09, "electronic_energy_to_part_the_unrelaxed_fragments_kJ_per_mol": 129, "their_relaxation_afterwards_kJ_per_mol": {"the rest": -21, "the ligand": -1}}, "ceilings_on_the_rate": {"method": "A rough ceiling, as no path was searched: the equilibrium constant, times the rate at which the two products would rejoin if every collision of hard spheres 5 Å across did so, and at most kT/h. A barrier to rejoining, a change of spin or the need to line up makes the real rate lower, perhaps by powers of ten. It's the forward rate alone, in the high-pressure limit, so a small molecule at a reactor's pressure can be far slower, and a surface far faster. The rates aren't checked against measurements, and an error of 10 kJ/mol changes one 8-fold at 300 °C. The methods share their entropies, whose error can be tenfold too, and isn't in the spread.", "200 °C": {"log10_of_the_rate_per_s": {"ωB97M-V": 6.0, "PBE0-D3(BJ)": 6.5, "r²SCAN-D4": 6.2, "ωB97M(2)": 5.8, "CCSD(T)": 5.5}, "spread_across_methods_in_powers_of_ten": 1.0, "in_ωB97M-V": {"set_by": "the products' parting", "ΔH_kJ_per_mol": 102, "log10_of_the_prefactor_of_exp(−ΔH/RT)_per_s": 17.2}}, "300 °C": {"log10_of_the_rate_per_s": {"ωB97M-V": 8.0, "PBE0-D3(BJ)": 8.4, "r²SCAN-D4": 8.2, "ωB97M(2)": 7.9, "CCSD(T)": 7.6}, "spread_across_methods_in_powers_of_ten": 0.8, "in_ωB97M-V": {"set_by": "the products' parting", "ΔH_kJ_per_mol": 101, "log10_of_the_prefactor_of_exp(−ΔH/RT)_per_s": 17.2}}, "400 °C": {"log10_of_the_rate_per_s": {"ωB97M-V": 9.4, "PBE0-D3(BJ)": 9.8, "r²SCAN-D4": 9.5, "ωB97M(2)": 9.3, "CCSD(T)": 9.1}, "spread_across_methods_in_powers_of_ten": 0.7, "in_ωB97M-V": {"set_by": "the products' parting", "ΔH_kJ_per_mol": 99, "log10_of_the_prefactor_of_exp(−ΔH/RT)_per_s": 17.1}}}, "species": [{"species": "ZrF4(NH2Me)", "name": "tetrafluoro(methylamine)zirconium", "formula": "CH5F4NZr", "spin": "singlet", "starts_relaxed": {"by the learned potential": 40, "by DFT, until clearly higher": 2}, "in_PBE0-D3(BJ)": {"bonds_to_the_centre": [{"ligand": "F", "count": 4, "distances_Å": {"Zr–F": 1.916}, "bond_order": 0.78, "relaxed_force_constant_N_per_m": 355, "ligand's_intrinsic_charge_e": -0.53}, {"ligand": "NH2Me", "count": 1, "distances_Å": {"Zr–N": 2.437}, "bond_order": 0.3, "relaxed_force_constant_N_per_m": 84, "ligand's_intrinsic_charge_e": 0.17}], "angles_degrees": {"F–Zr–F": [100, 101, 117], "F–Zr–N": [79, 80, 179]}, "centre's_charge_e": {"intrinsic": 1.92, "Bader": 2.79}, "dipole_moment_D": 5.44, "highest_filled_level_eV": -9.41, "orbital_gap_eV": 8.68, "zero_point_energy_kJ_per_mol": 198.7, "entropy_at_298_K_J_per_mol_K": 420, "strongest_harmonic_infrared_bands_[cm⁻¹,km/mol]": [[184, 38], [622, 111], [647, 580], [1017, 107], [3058, 33]], "atoms_Å": "Zr 0.000 0.000 0.000; F -0.485 -1.780 -0.515; F -1.147 0.254 1.506; F 1.714 0.223 0.825; F -0.603 1.421 -1.134; C 2.410 -1.399 -1.841; N 1.447 -0.294 -1.939; H 3.035 -1.493 -2.732; H 1.864 -2.329 -1.691; H 3.049 -1.232 -0.975; H 0.850 -0.423 -2.748; H 1.935 0.581 -2.094"}}, {"species": "ZrF4", "name": "zirconium tetrafluoride", "formula": "F4Zr", "spin": "singlet", "starts_relaxed": {"by the learned potential": 16, "by DFT, until clearly higher": 3}, "in_PBE0-D3(BJ)": {"bonds_to_the_centre": [{"ligand": "F", "count": 4, "distances_Å": {"Zr–F": 1.891}, "bond_order": 0.84, "relaxed_force_constant_N_per_m": 410, "ligand's_intrinsic_charge_e": -0.49}], "angles_degrees": {"F–Zr–F": [109, 110]}, "centre's_charge_e": {"intrinsic": 1.98, "Bader": 2.78}, "dipole_moment_D": 0.0, "highest_filled_level_eV": -12.21, "orbital_gap_eV": 11.0, "zero_point_energy_kJ_per_mol": 21.3, "entropy_at_298_K_J_per_mol_K": 322, "strongest_harmonic_infrared_bands_[cm⁻¹,km/mol]": [[173, 78], [680, 639]], "atoms_Å": "Zr 0.000 0.000 0.000; F -0.240 1.356 -1.296; F 0.973 0.693 1.466; F 0.957 -1.440 -0.766; F -1.689 -0.608 0.596"}}, {"species": "MeNH2", "name": "methylamine", "formula": "CH5N", "smiles": "CN", "spin": "singlet"}], "run_times": ["search over shapes, conformers and spins, with the learned potential OrbMol-v2, 3 runs (5 to 12 atoms): 12 to 98 s each on 4 vCPUs (AMD EPYC, Intel Xeon).", "PBE0-D3(BJ) relaxations and vibrations, in the DFT code (12 atoms): 177 s on 8 vCPUs (AMD EPYC).", "single points in four functionals, with PBE0's charges and bond orders, in the DFT code (12 atoms): 97 s on 8 vCPUs (AMD EPYC).", "PBE0-D3(BJ) relaxations and vibrations, in the DFT code, 2 runs (5 to 7 atoms): 18 to 250 s each on 4 vCPUs (AMD EPYC).", "single points in four functionals, with PBE0's charges and bond orders, in the DFT code, 2 runs (5 to 7 atoms): 11 to 74 s each on 4 vCPUs (AMD EPYC).", "PBE0 single points without and with spin–orbit coupling, in the DFT code, 3 runs (5 to 12 atoms): 3 to 15 s each on 4 vCPUs (AMD EPYC).", "CCSD(T) in a triple-zeta basis, and MP2 in a quadruple-zeta one, in the DFT code (12 atoms): 151 s on 16 vCPUs (AMD EPYC).", "CCSD(T) in a triple-zeta basis, and MP2 in a quadruple-zeta one, in the DFT code (5 atoms): 29 s on 8 vCPUs (AMD EPYC).", "CCSD(T) in a triple-zeta basis, and MP2 in a quadruple-zeta one, in the DFT code (7 atoms): 5 s on 4 vCPUs (AMD EPYC).", "PBE0-D3(BJ) single points of the two unrelaxed fragments, in the DFT code (5 atoms): 9 s on 4 vCPUs (AMD EPYC)."]}